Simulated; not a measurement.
{"material": "amorphous Si₈Ge₆Se₇₂S₁₄", "family": "selector and phase-change alloys", "design": {"base": "Se", "second": "Ge", "second_percent": 6, "third": "S", "third_percent": 14, "fourth": "Si", "fourth_percent": 8}, "nominal_atomic_percent": {"Ge": 6.0, "S": 14.0, "Se": 72.0, "Si": 8.0}, "method": "One cell of this glass, which learned potentials quenched from the melt and DFT then relaxed. One cell's values scatter about the glass's. The melts were cooled under a load, which was chosen to bring six trial glasses near their measured densities. So fast a quench leaves more disorder than a real glass has, and the composition may really crystallise or unmix. VASP then calculated the cells in r²SCAN+rVV10 at one k-point, without spin. A cell counts as relaxed if no force is over 0.15 eV/Å. A learned potential proposes how the ions follow a strain or a field, and directions in which it slides are pinned. That can leave one cell's modulus a fifth too high. The moduli are Voigt's averages, an upper bound. Neighbours are counted within 0.4 Å of the sum of their covalent radii but not across four-membered rings, and their means are over the atoms. The mean bond length averages each kind of bond's median. The formation energy is from the elements' crystals and molecules, whose runs had their own cutoff and k-meshes, with no correction. The electrons' responses are plain r²SCAN's. The spectrum is of independent electrons on a finer mesh, with the empty bands raised by HSE06's shift. Tauc's line is fitted where α is 100,000 to 400,000 per cm. The index is at 1550 nm, from that spectrum alone. The index leaves out the defects' absorption, below the Tauc gap or under 0.25 eV in r²SCAN. A nearly gapless cell's index can be a fifth from the others'.", "check_against_measurements": {"summary": "Against measurements on chalcogenide films and glasses, this method's mean error, and its root-mean-square error in a change, were: density 3% low and 4% (32 cases, and 1 with no value); Young's modulus 14% low and 20% (32 cases); index 7% high and 11% (18 cases); dielectric constant κ 4% high and 24% (8 cases, and 2 with no value); Tauc gap 22% low and 29% (27 cases). Over amorphous materials of all sorts, they were 1% high and 2% for 50 bond lengths, and 1% high and 13% for 53 coordination numbers. Between like materials the Tauc gap did no better than predicting no change. There were too few cases to judge dielectric constant κ. No formation energy or thermal conductivity was compared.", "properties": {"density": {"bar": "met", "least_change_taken_as_resolved": "10%"}, "Young's modulus": {"bar": "missed, with an error in a change of 20%, against a bar of 13% and 44% for predicting no change", "least_change_taken_as_resolved": "22%"}, "refractive index": {"bar": "missed, with an error in a change of 11%, against a bar of 3.5% and 22% for predicting no change", "least_change_taken_as_resolved": "13%"}, "mean bond length": {"bar": "missed, with an error in a change of 2.7% among films, against a bar of 2% and 22% for predicting no change", "least_change_taken_as_resolved": "4%"}, "mean coordination number": {"bar": "missed, with an error in a change of 13% (15% among films), against a bar of 10% and 69% for predicting no change", "least_change_taken_as_resolved": "17%"}}, "failed": {"Tauc gap, between like materials": "an error in a change of 29%, against a bar of 9% and 24% for predicting no change"}}, "atoms_in_the_cell": {"Ge": 6, "S": 14, "Se": 72, "Si": 8}, "density_g_per_cm3": 3.745, "mean_coordination": 2.28, "mean_bond_length_angstrom": 2.308, "formation_energy_ev_per_atom": -0.107, "static_dielectric_constant": 6.963, "refractive_index": 2.364, "electronic_dielectric_constant": 5.63, "hse06_gap_between_levels_at_gamma_ev": 2.06, "failures": ["It gave no elastic constants. They came out unstable, which this method's noise can cause."], "structure_from_the_learned_potential": {"cubic_cell_side_angstrom": 14.36, "positions_angstrom": {"Ge": [[11.809, 4.134, 10.151], [1.445, 0.771, 13.592], [10.54, 1.032, 2.784], [11.927, 10.806, 12.868], [10.203, 6.603, 0.81], [0.149, 10.72, 10.568]], "S": [[12.694, 10.704, 4.059], [12.714, 11.17, 0.575], [11.925, 1.104, 11.311], [12.118, 5.912, 5.634], [8.833, 5.298, 1.992], [12.424, 8.619, 12.847], [0.998, 0.607, 11.378], [2.464, 6.577, 12.621], [8.927, 7.317, 13.489], [1.31, 9.87, 12.291], [10.976, 3.057, 3.64], [6.199, 0.286, 11.123], [8.283, 14.283, 8.231], [1.191, 13.218, 0.315]], "Se": [[4.896, 6.133, 5.192], [11.553, 7.805, 6.609], [11.88, 4.972, 0.491], [6.655, 10.701, 7.814], [7.807, 10.603, 5.805], [7.841, 13.756, 12.302], [1.992, 11.627, 9.39], [13.079, 4.454, 6.969], [0.407, 1.061, 5.506], [6.111, 11.299, 14.232], [8.845, 5.845, 10.383], [10.881, 8.545, 1.947], [6.155, 8.158, 0.932], [4.666, 9.356, 11.144], [14.007, 2.221, 14.104], [9.582, 12.032, 3.028], [4.32, 0.514, 2.82], [5.286, 6.059, 7.465], [8.414, 5.335, 12.643], [0.055, 7.209, 9.928], [9.584, 11.073, 12.833], [13.778, 7.284, 3.313], [2.51, 2.634, 8.127], [3.586, 1.77, 13.899], [3.261, 12.252, 0.183], [7.031, 13.456, 0.13], [12.537, 14.141, 2.666], [0.949, 9.569, 6.218], [11.114, 6.387, 10.367], [6.576, 3.389, 3.36], [5.253, 12.935, 3.706], [9.898, 13.198, 9.503], [0.17, 7.868, 1.109], [13.316, 12.507, 7.108], [7.793, 2.522, 5.17], [6.207, 1.601, 1.93], [13.356, 9.154, 9.215], [3.559, 4.151, 4.908], [9.708, 1.858, 0.712], [1.131, 2.147, 3.455], [3.674, 5.765, 1.707], [3.752, 12.721, 12.294], [1.998, 4.357, 6.606], [1.304, 6.105, 3.961], [10.728, 2.884, 11.875], [6.808, 2.301, 10.59], [6.907, 8.742, 4.732], [6.812, 10.143, 1.889], [11.318, 3.247, 7.986], [1.754, 10.701, 2.858], [6.214, 2.489, 6.912], [8.799, 1.728, 9.323], [3.539, 3.009, 11.884], [3.805, 8.114, 1.383], [8.896, 14.112, 4.004], [5.666, 13.611, 5.948], [11.239, 13.293, 6.099], [2.229, 7.211, 9.009], [7.004, 4.487, 7.84], [5.308, 5.076, 0.117], [9.321, 7.256, 7.176], [14.112, 3.92, 10.668], [1.369, 12.682, 4.153], [2.638, 9.297, 4.511], [12.953, 12.299, 11.358], [10.038, 10.963, 9.081], [8.486, 6.963, 5.042], [5.22, 5.911, 10.79], [2.412, 0.804, 6.642], [9.002, 9.84, 10.942], [0.039, 4.133, 3.184], [4.696, 11.898, 7.165]], "Si": [[2.943, 10.833, 11.31], [13.803, 1.979, 11.839], [11.595, 12.507, 3.973], [12.664, 9.038, 0.572], [3.488, 7.405, 10.92], [4.044, 5.128, 12.576], [14.261, 11.399, 5.358], [10.343, 3.808, 1.733]]}}, "structure_relaxed_by_dft": {"cubic_cell_side_angstrom": 14.443, "positions_angstrom": {"Ge": [[11.866, 4.126, 10.139], [1.444, 0.857, 13.689], [10.601, 1.019, 2.74], [11.991, 10.909, 12.969], [10.232, 6.625, 0.807], [0.13, 10.787, 10.698]], "S": [[12.804, 10.771, 4.019], [12.801, 11.195, 0.598], [12.026, 1.13, 11.432], [12.201, 5.941, 5.64], [8.848, 5.318, 1.98], [12.423, 8.702, 12.888], [1.016, 0.647, 11.477], [2.469, 6.563, 12.753], [8.966, 7.326, 13.532], [1.278, 9.944, 12.437], [10.989, 3.041, 3.64], [6.221, 0.226, 11.05], [8.426, 14.395, 8.315], [1.154, 13.389, 0.33]], "Se": [[4.931, 6.188, 5.197], [11.678, 7.822, 6.652], [11.919, 5.002, 0.532], [6.851, 10.828, 7.852], [7.983, 10.691, 5.821], [7.817, 13.697, 12.245], [1.977, 11.626, 9.478], [13.116, 4.434, 6.951], [0.367, 1.137, 5.5], [6.019, 11.37, 14.331], [8.901, 5.834, 10.414], [10.897, 8.591, 1.915], [6.207, 8.212, 1.001], [4.621, 9.369, 11.298], [14.164, 2.43, 14.129], [9.668, 12.091, 2.996], [4.347, 0.501, 2.901], [5.221, 6.085, 7.476], [8.462, 5.346, 12.679], [0.025, 7.257, 10.148], [9.638, 11.194, 12.933], [13.94, 7.449, 3.319], [2.681, 2.577, 8.089], [3.636, 1.744, 13.982], [3.229, 12.43, 0.213], [7.029, 13.507, 0.015], [12.609, 14.214, 2.629], [0.858, 9.569, 6.303], [11.168, 6.392, 10.336], [6.717, 3.347, 3.388], [5.29, 12.999, 3.747], [10.103, 13.318, 9.523], [0.09, 7.855, 1.032], [13.316, 12.486, 7.144], [7.79, 2.431, 5.275], [6.23, 1.575, 1.967], [13.413, 9.191, 9.377], [3.544, 4.218, 4.865], [9.76, 1.864, 0.676], [1.097, 2.219, 3.459], [3.629, 5.89, 1.722], [3.72, 12.786, 12.387], [2.064, 4.312, 6.644], [1.373, 6.241, 3.972], [10.826, 2.933, 11.928], [6.812, 2.264, 10.701], [7.067, 8.883, 4.688], [6.853, 10.25, 1.883], [11.348, 3.25, 7.97], [1.898, 10.705, 3.025], [6.106, 2.523, 6.907], [8.785, 1.846, 9.239], [3.658, 3.013, 11.994], [3.829, 8.223, 1.363], [8.979, 14.16, 3.98], [5.78, 13.726, 5.982], [11.305, 13.344, 6.085], [2.167, 7.152, 9.165], [6.923, 4.498, 7.878], [5.295, 5.105, 0.188], [9.42, 7.331, 7.212], [14.189, 3.908, 10.578], [1.428, 12.676, 4.266], [2.667, 9.309, 4.735], [13.026, 12.403, 11.467], [10.197, 11.06, 9.186], [8.556, 6.998, 5.112], [5.231, 5.945, 10.894], [2.371, 0.733, 6.586], [9.122, 9.954, 11.031], [0.06, 4.246, 3.245], [4.869, 12.013, 7.245]], "Si": [[2.911, 10.865, 11.438], [13.907, 2.042, 11.887], [11.682, 12.569, 3.957], [12.688, 9.066, 0.536], [3.47, 7.397, 11.052], [4.082, 5.149, 12.702], [14.312, 11.421, 5.395], [10.357, 3.815, 1.74]]}}, "run_times": ["melt and quench on a learned NEP in LAMMPS, and an anneal on PET-MAD-S 1.6, 6 runs (100 atoms): 638 to 738 s each on 4 vCPUs (Intel Xeon).", "r²SCAN+rVV10 relaxation in VASP, 6 runs (100 atoms): 639 to 1,263 s each on 16 vCPUs (AMD EPYC, Intel Xeon).", "r²SCAN response to a field in VASP, 4 runs (100 atoms): 1,166 to 2,573 s each on 16 vCPUs (AMD EPYC).", "r²SCAN+rVV10 force constants in VASP, 4 runs (100 atoms): 471 to 619 s each on 16 vCPUs (AMD EPYC).", "r²SCAN+rVV10 elastic constants in VASP, 5 runs (100 atoms): 686 to 1,651 s each on 16 vCPUs (AMD EPYC, Intel Xeon).", "HSE06 levels in VASP, 4 runs (100 atoms): 117 to 239 s each on 16 vCPUs (AMD EPYC).", "r²SCAN optical spectrum in VASP, 4 runs (100 atoms): 462 to 776 s each on 16 vCPUs (AMD EPYC, Intel Xeon).", "r²SCAN+rVV10 elastic constants in VASP, with no result: 707 s on 16 vCPUs (AMD EPYC)."]}